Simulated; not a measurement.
{"formula": "TaIr", "space_group": "Pmma", "property": "surface energy and work function", "of": {"face": "(1 0 0)", "termination": "TaIr, with TaIr at 2.29 Å beneath it as cut"}, "method": {"name": "r²SCAN on a slab", "program": "dft", "known_error": "In our r²SCAN tests, work functions were 0.2 eV too low on average and up to 0.7 (37 faces of 16 crystals), and five elements' mean surface energies within 21% of measurement; compounds' are untested."}, "notes": ["The surface stress is rough: in our test on one face of a metal, it went from 0.8 to 1.9 N/m with the mesh and the thickness.", "The cut breaks 28.9 Ta–Ir (2.81 Å), 7.2 Ir–Ir (2.83 Å) and 7.2 Ta–Ta (2.91 Å) bonds per nm², for the two new faces together.", "The slab is bare and stoichiometric. A learned potential (PET-OMat) chose its cut and starting positions, from which r²SCAN relaxed it. A reconstruction may have been missed, and no other thickness was tried.", "The values leave out spin–orbit coupling.", "The remaining notes are on the crystal's structure and ground state.", "A real form can lie above another if it is made at high pressure or temperature. DFT can also misrank two forms, as r²SCAN puts rutile above anatase, and hcp Co above bcc."], "structure": {"cell": {"a": 13.768, "b": 2.863, "c": 4.826}, "sites": [["Ta", "2e", 0.25, 0, 0.055], ["Ta", "4i", 0.0858, 0, 0.6756], ["Ir", "2f", 0.25, 0.5, 0.5439], ["Ir", "4j", 0.0819, 0.5, 0.1776]], "relaxed_in": "r²SCAN", "starting_structure": "a measured one from the Crystallography Open Database", "slab": {"atoms": 12, "thickness_A": 13.8, "surface_cell": {"a": 2.86, "b": 4.83, "gamma": 90.0}}}, "values": {"surface_energy_J_per_m2": 2.38, "work_function_eV": 4.41, "tensile_surface_stress_averaged_over_directions_N_per_m": 4.7, "outer_atoms_move_out_from_slab_middle_A": {"Ta": 0.11, "Ir": -0.18}}, "ground_state": {"method": "r²SCAN", "program": "dft", "energy_above_hull_meV_per_atom": 10, "magnetic_order": "none"}, "notes_on_the_results": {"notes": ["The remaining notes are on the crystal's structure and ground state.", "The crystal lies 10 meV per atom above another structure of this formula, one built by analogy in space group Cmcm."]}, "run_times": {"this_property": ["The learned potential PET-OMat, first guess at the structure, which DFT may not use (12 atoms): 13 s on 4 vCPUs (AMD EPYC).", "The learned potential PET-OMat, screening and relaxations of candidate slabs, 3 runs (at most 112 atoms): from 42 s (1 face) to 2.8 min (14 faces) on 16 vCPUs (AMD EPYC), summing to 4.3 min.", "r²SCAN relaxation in a fixed cell, 4 runs (cell with vacuum): from 45 s (12 atoms, 104 k-points, 8 steps) to 9.2 min (36 atoms, 39 k-points, 7 steps) on 16 vCPUs, summing to 26 min.", "r²SCAN single point, 7 runs: from 15 s (12 atoms, 1,140 k-points) to 1.8 min (36 atoms, 76 k-points, cell with vacuum) on 16 vCPUs, summing to 6.5 min.", "Together these used 9.9 vCPU-hours.", "These runs were for 4 cuts of its faces together."]}}